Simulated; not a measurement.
{"formula": "Li(H2SeO3)(HSeO3)", "space_group": "Pc", "property": "an insulator's gap by self-consistent GW, with excitons in the screening", "method": {"name": "QSGW with the vertex, starting from the crystal as relaxed in r²SCAN", "program": "VASP 6.6.1; our DFT code", "as_run": ["QSGW with the vertex, by VASP on top of our DFT code's G₀W₀, on the structure that r²SCAN relaxed in our DFT code, without spin–orbit coupling or phonons. Starting from HSE06, the levels and orbitals are iterated in both G and the screening, first plainly and then with the attraction between electrons and holes in the screening."], "by_quantity": ["band gap, least direct gap: QSGW with the vertex"], "in_general": "Quasiparticle self-consistent GW, with a vertex that adds the attraction between electrons and holes to its screening, and so removes most of plain QSGW's excess. A like method missed measured gaps by 0.3 eV on average over 101 crystals (Großmann and colleagues, 2025). Spin–orbit coupling and phonons, which both narrow gaps, are left out. Our DFT code calculates the first step and VASP the further cycles. Our own scripts extrapolate the first step in plane waves and k-points, add the cycles' change, corrected for their coarse mesh, and interpolate onto denser bands.", "caveats": ["The vertex's step is from 4 k-points, with 52 filled bands and 48 empty ones. The numerical error is about ±0.37 eV, its largest part from the vertex's bands and cycles."]}, "notes": ["QSGW with the vertex, by VASP on top of our DFT code's G₀W₀, on the structure that r²SCAN relaxed in our DFT code, without spin–orbit coupling or phonons. Starting from HSE06, the levels and orbitals are iterated in both G and the screening, first plainly and then with the attraction between electrons and holes in the screening.", "The attraction between electrons and holes makes the electrons screen more strongly, and that is what narrows the gap."], "values": {"band_gap_by_QSGW_with_the_vertex_in_eV": 8.03, "least_direct_gap_by_QSGW_with_the_vertex_in_eV": 8.09}, "structure": {"cell": {"a": 5.46, "b": 7.935, "c": 7.137, "beta": 122.91}, "sites": [["Li", "2a", 0, 0.2395, 0], ["H", "2a", 0.0072, 0.392, 0.6063], ["H", "2a", 0.4996, 0.2269, 0.5605], ["H", "2a", 0.9039, 0.1485, 0.3317], ["Se", "2a", 0.33, 0.1008, 0.7752], ["Se", "2a", 0.6149, 0.3935, 0.2282], ["O", "2a", 0.0764, 0.0247, 0.5226], ["O", "2a", 0.171, 0.2724, 0.8038], ["O", "2a", 0.4164, 0.2904, 0.3009], ["O", "2a", 0.5792, 0.2045, 0.7204], ["O", "2a", 0.8094, 0.2291, 0.1973], ["O", "2a", 0.9015, 0.4801, 0.4811]], "relaxed_in": "r²SCAN", "starting_structure": "a measured one, of the deuterated compound, from the Crystallography Open Database"}, "notes_on_the_results": {"notes": ["Band gap by QSGW with the vertex: 8.03 eV, indirect, from the zone-boundary point k = (0.5, 0, 0) to the zone-boundary point k = (0.5, 0.5, 0). The least direct gap is 8.09 eV, at the zone-boundary point k = (0.5, 0, 0). Here k is in the reciprocal axes of the conventional cell.", "Between the two edge states HSE06 gives a gap of 5.86 eV, one step of GW from it gives 7.72, QSGW gives 8.63 and QSGW with the vertex gives 8.03."], "on_the_method": {"uncertainty_of_the_calculation": {"band gap": "0.37 eV"}}}, "run_times": {"this_calculation": ["Our DFT code, G₀W₀@HSE06 quasiparticle energies with their ground state, 2 runs (24 atoms, 663 bands, 100 eV screening cutoff): 35 s (12 k-points) and 84 s (24 k-points) on 16 vCPUs (AMD EPYC).", "Our DFT code, G₀W₀@r²SCAN quasiparticle energies with their ground state, 3 runs (24 atoms, 4 k-points): from 13 s (663 bands, 100 eV screening cutoff) to 66 s (1,323 bands, 165 eV screening cutoff) on 4 vCPUs (AMD EPYC), summing to 1.8 min.", "Our DFT code, G₀W₀@r²SCAN quasiparticle energies with their ground state (24 atoms, 4 k-points, 2,545 bands, 260 eV screening cutoff): 2.2 min on 16 vCPUs (Intel Xeon).", "Our DFT code, r²SCAN single point with band energies (24 atoms, 40 k-points, bands at 13 k-points): 11 s on 4 vCPUs (AMD EPYC)."]}}